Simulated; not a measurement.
{"formula": "ZnTe", "space_group": "F-43m", "property": "surface energy and band edges", "of": {"face": "(2 1 1)", "terminations": ["ZnTe, with ZnTe at 1.24 Å beneath it as cut", "ZnTe, with ZnTe at 1.24 Å beneath it as cut"]}, "method": {"name": "r²SCAN+rVV10 on a slab", "program": "dft"}, "notes": ["The cut breaks 8.8 Zn–Te (2.63 Å) bonds per nm², for the two new faces together.", "The slab's two sides end in the same planes, but their atoms may lie differently, so its energy and stress are their means, and any pair of numbers has one for each.", "The slab is bare and stoichiometric. A learned potential (PET-OMat) chose its cut.", "The values leave out spin–orbit coupling.", "The remaining notes are on the crystal's structure and ground state.", "The gap in r²SCAN+rVV10 is typically 20 to 30% too narrow, by our tests.", "With spin–orbit coupling a gap in r²SCAN+rVV10 is usually too narrow, so it needn't be nearer the real one than the gap without."], "caution": "Some of these results are doubtful; see the notes after them.", "values": {"mean_surface_energy_J_per_m2": null, "ionisation_energy_eV": null, "electron_affinity_eV": null}, "structure": {"cell": {"a": 6.082}, "sites": [["Zn", "4a", 0, 0, 0], ["Te", "4c", 0.25, 0.25, 0.25]], "relaxed_in": "r²SCAN+rVV10", "starting_structure": "a calculated one from the Materials Project", "slab": {"atoms": 36, "thickness_A": 22.3, "surface_cell": {"a": 4.3, "b": 10.53, "gamma": 90.0}}}, "measured": ["The measured electron affinity is 3.53 eV, at room temperature (quoted by Devi et al., Beilstein Journal of Nanotechnology, 2025).", "A measured value depends on the face, and on how clean and flat the surface was."], "ground_state": {"method": "r²SCAN+rVV10", "program": "dft", "energy_above_hull_meV_per_atom": 0, "magnetic_order": "none"}, "notes_on_the_results": {"notes": ["As cut, the slab has an electric field inside, from a polar cut or from charge that passes between its sides, and it wasn't relaxed. Another termination of this face needn't have one. Such a field tilts a slab's levels, and makes its energy depend on its thickness. So its figures are unreliable, and none is given as a value.", "The remaining notes are on the crystal's structure and ground state.", "The crystal's relaxation began in space group P3_1 with 6 atoms in the primitive cell, and ended within 0.03 Å of the higher symmetry of space group F-43m."], "on_the_method": {"known_error": "None applies, since it gives no value."}}, "run_times": {"this_property": ["The learned potential PET-OMat, first guess at the structure, which DFT may not use (2 atoms): 10 s on 4 vCPUs (AMD EPYC).", "The learned potential PET-OMat, screening and relaxations of candidate slabs, 4 runs (at most 128 atoms): from 25 s (1 face) to 33 s (7 faces) on 16 vCPUs, summing to 1.9 min.", "r²SCAN+rVV10 relaxation in a fixed cell, 4 runs (cell with vacuum): from 9 s (20 atoms, 9 k-points, 4 steps) to 16 s (20 atoms, 12 k-points, 4 steps) on 16 vCPUs (AMD EPYC), summing to 51 s.", "r²SCAN+rVV10 single point, 10 runs: from 5 s (4 atoms, 128 k-points) to 45 s (20 atoms, 20 k-points, cell with vacuum) on 4 vCPUs, summing to 2.7 min.", "r²SCAN+rVV10 single point, 10 runs: from 17 s (2 atoms, 3,666 k-points) to 5.2 min (72 atoms, 42 k-points, cell with vacuum) on 16 vCPUs (AMD EPYC), summing to 12 min.", "r²SCAN+rVV10 single point with band energies, 2 runs (cell with vacuum): 27 s (20 atoms, 20 k-points, bands at 26 k-points) and 31 s (28 atoms, 16 k-points, bands at 16 k-points) on 16 vCPUs (AMD EPYC).", "r²SCAN+rVV10 single point with band energies, 2 runs (2 atoms, bands at 1 k-point): 4 s (6×6×6 k-mesh) and 4 s (5×5×5 k-mesh) on 4 vCPUs (AMD EPYC).", "HSE06 single point with band energies (2 atoms, 6×6×6 k-mesh, bands at 3 k-points): 9 s on 16 vCPUs (AMD EPYC).", "HSE06 single point, 2 runs (cell with vacuum): 84 s (14 atoms, 6 k-points) and 3.1 min (20 atoms, 4 k-points) on 16 vCPUs (AMD EPYC).", "Together these used 5.7 vCPU-hours.", "These runs were for 5 cuts of its faces together."]}}